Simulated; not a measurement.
{"formula": "K3La2BiS6", "space_group": "C2/m", "property": "refractive index and optical absorption", "method": {"name": "r²SCAN with spin–orbit coupling, by independent particles, with the shift that would give HSE06's gap without the coupling, and without excitons, local fields or phonons", "program": "dft", "known_error": "In our tests it missed 15 measured gaps of compounds of Tl, Pb or Bi by 0.4 eV on average, mostly too low, and eight refractive indices were 4% too high."}, "notes": ["Each transition is smeared by 0.1 eV, which limits how well an onset is placed.", "r²SCAN misplaces the f levels of La, so the transitions from or to them are unreliable.", "The remaining notes are on the crystal's structure and ground state.", "Without spin–orbit coupling, the gap in r²SCAN+rVV10 of a compound of Pb, Bi or Po can be far wider than the real one, as it is in PbTe and Bi₂Te₃.", "With spin–orbit coupling a gap in r²SCAN+rVV10 is usually too narrow, so it needn't be nearer the real one than the gap without."], "structure": {"cell": {"a": 7.305, "b": 12.651, "c": 7.673, "beta": 108.49}, "sites": [["K", "2a", 0, 0, 0], ["K", "4g", 0, 0.3346, 0], ["La", "4h", 0, 0.1668, 0.5], ["Bi", "2d", 0, 0.5, 0.5], ["S", "4i", 0.2418, 0, 0.7124], ["S", "8j", 0.2355, 0.3355, 0.7131]], "relaxed_in": "r²SCAN+rVV10", "starting_structure": "a calculated one from the Alexandria database"}, "values": {"refractive_index_at_long_wavelengths": 2.34, "electronic_permittivity": 5.49, "refractive_index_at_589_nm": 2.53, "refractive_index_at_589_nm_by_polarisation": {"perpendicular to the ab plane": 2.37, "along b": 2.6, "along a": 2.6}, "birefringence_at_long_wavelengths": 0.17, "birefringence_at_589_nm": 0.229, "abbe_number": 8.5, "onset_of_direct_absorption_at_1_per_μm_eV": 3.23, "onset_above_band_gap_eV": 0.04, "onset_of_direct_absorption_at_10_per_μm_eV": 3.23, "direct_absorption_at_589_nm_per_μm": 0, "efficiency_of_an_ideal_solar_cell_0.5_μm_thick_by_direct_absorption_percent": 2.6}, "ground_state": {"method": "r²SCAN+rVV10", "program": "dft", "energy_above_hull_meV_per_atom": 0, "magnetic_order": "none"}, "notes_on_the_results": {"notes": ["Every transition is moved up by 0.46 eV, which without the coupling would make the least direct gap 3.79 eV, as in HSE06. The coupling narrows r²SCAN's least direct gap by 0.56 eV, to 2.77 eV, which the shift makes 3.23 eV. It narrows r²SCAN's band gap by 0.41 eV, and the same change turns the 3.60 eV in HSE06 into 3.19 eV.", "Up to 10 eV, the mean ε₂, smoothed by 0.1 eV, has peaks of 4.9 at 3.3 eV, 6.9 at 4.1 eV, 8.8 at 5.4 eV and 6.2 at 7.4 eV.", "Sunlight (AM1.5G) offers 1.1 mA/cm² above the band gap of 3.19 eV, of which a film 500 nm thick on a mirror, with no reflection at its front, absorbs 1.0. With only the radiative loss of a perfect absorber with that gap, a film's efficiency would be 2.6%.", "Without the coupling, by the same functional and shift, absorption would reach 1 per μm at 3.79 eV, which is 0.19 eV above its band gap of 3.60 eV; the index at 589 nm would be 2.45; the Abbe number would be 12.2; a film's efficiency would be 0.3%."]}, "run_times": {"this_property": ["r²SCAN single point, 2 runs (12 atoms): 7 s (30 k-points) and 22 s (5×5×5 k-mesh) on 4 vCPUs.", "r²SCAN single point with band energies (12 atoms, 30 k-points, bands at 78 k-points): 7 s on 16 vCPUs (AMD EPYC).", "r²SCAN single point with band energies, 2 runs (12 atoms, 30 k-points): 14 s (bands at 41 k-points) and 18 s (bands at 34 k-points) on 4 vCPUs.", "HSE06 single point with band energies (12 atoms, 3×3×3 k-mesh, bands at 7 k-points): 18 s on 16 vCPUs (AMD EPYC).", "r²SCAN+SOC single point with band energies (12 atoms, 30 k-points, with a search for the band edges over many further k-points): 14 s on 16 vCPUs (AMD EPYC).", "r²SCAN+SOC single point with independent-particle optics (12 atoms, 36 k-points, 972-point k-mesh for the optics, 268 bands): 17 min on 16 vCPUs (Intel Xeon).", "r²SCAN single point with independent-particle optics (12 atoms, 36 k-points, 972-point k-mesh for the optics, 134 bands): 39 s on 16 vCPUs (AMD EPYC).", "r²SCAN single point with independent-particle optics (12 atoms, 60 k-points, 30-point k-mesh for the optics, 134 bands, k·p interpolation between the k-points): 95 s on 4 vCPUs (Intel Xeon).", "Together these used 5.1 vCPU-hours."]}}